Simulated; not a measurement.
{"formula": "La3Co2Sn4", "space_group": "C2/m", "property": "magnetic moments under pressure", "method": {"name": "r²SCAN, from cells of slightly less and more volume with the shape and atoms relaxed, at 0 K", "program": "dft", "known_error": "In our tests of r²SCAN on three strongly magnetic metals, the net moment's fall with pressure was within 12% of the measured one in two of them, but three times too small in YFe₂, and in 29 crystals whose d ln m/d ln V was 1 or more, another meta-GGA found no magnetic order in half, and typically differed by a factor of two in the rest."}, "notes": ["The values leave out spin–orbit coupling.", "The remaining notes are on the crystal's structure and ground state.", "r²SCAN puts the magnetic metals Cr, Fe and Co too low in energy beside many of their compounds, so one that has been made can seem unstable, most of all where that element is among its competing phases.", "r²SCAN can give a metal moments that are too large, or that the real one lacks, and can choose the wrong order."], "caution": "The crystal's structure or ground state is in some doubt; see the notes after the results.", "values": {"log_moment_slope_with_log_volume": 0.65, "hydrostatic_bulk_modulus_GPa": 65.6}, "structure": {"cell": {"a": 11.72, "b": 4.623, "c": 8.931, "beta": 105.94}, "sites": [["La", "2a", 0, 0, 0], ["La", "4i", 0.3726, 0, 0.313], ["Co", "4i", 0.3044, 0, 0.628], ["Sn", "4i", 0.0986, 0, 0.3962], ["Sn", "4i", 0.2916, 0, 0.9173]], "relaxed_in": "r²SCAN", "starting_structure": "a calculated one from the Alexandria database"}, "ground_state": {"method": "r²SCAN", "program": "dft", "energy_above_hull_meV_per_atom": 75, "magnetic_order": "antiferromagnetic"}, "notes_on_the_results": {"notes": ["With 2% less and more volume (steps of 0.02 in ln V), and the shape and atoms relaxed, in the same magnetic order, the pressure changes by +1.37 and −1.25 GPa, which is a bulk modulus of 65.6 GPa. Each 1% of volume changes a by 0.47%, b by 0.21% and c by 0.36%, and the angles too.", "The integral of the spin density's size, which is 0.47 μB per atom, changes by −1.38% when squeezed and by +1.24% when stretched, so d ln m/d ln V is 0.65.", "The remaining notes are on the crystal's structure and ground state.", "In its magnetic order, a distortion shifts atoms by up to 0.03 Å, which is averaged out in the structure that is given."]}, "run_times": {"this_property": ["r²SCAN relaxation in a fixed cell, 9 runs (18 atoms, 240 k-points, spin-polarised): from 2.1 min (1 step) to 4.7 min (4 steps) on 16 vCPUs, summing to 33 min."]}}